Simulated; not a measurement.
{"formula": "ErSi", "space_group": "Cmcm", "property": "relaxed structure and ground state", "method": {"name": "r²SCAN+D3", "program": "our DFT code", "in_general": "The crystal is relaxed with density functional theory in our DFT code, a plane-wave PAW code, using r²SCAN+D3, with spin. That is r²SCAN, a meta-GGA functional, with the D3(BJ) correction for dispersion forces. DFT starts from a learned potential's guess (PET-MAD or PET-OMat) where that lies near the starting structure, and from the starting structure too where the guess goes far. A few collinear magnetic orders are tried wherever a moment survives, and the relaxation keeps the starting symmetry unless such an order lowers it. All this is at 0 K, for perfectly ordered crystals, without zero-point energy, spin–orbit coupling or a Hubbard U. D3 adds an attraction between pairs of atoms, whose strength goes by their elements and their numbers of neighbours. It is used with Becke–Johnson damping and without its three-body term. D4 has one, but its pair terms differ too, since they depend on charges and have other fitted numbers. In the binding between layers, chains or molecules, that difference outweighed the triples in about half of 38 crystals that we compared. For some elements the pairs' strength can change abruptly with the number of neighbours, which put steps of up to 75 meV per atom in the energies of their measured crystals as we scaled the cells. Such steps turned up with Cr, Mn, Fe, Co, Ni, Ge, Mo, Tc, Ru, Pd, In, Sn, W, Re, Tl and Pb, though seldom with some of them.", "caveats": ["Holding 4f in the core leaves false steps in formation energy. Beyond La's own error against measurement, our sesquioxides in plain r²SCAN are bound too weakly by 0.4 eV for each Pr, 0.25 for Nd and 0.1 for Sm, and too strongly by up to 0.1 for Tb to Er and 0.2 for Tm.", "The steps are smaller in alloys. The energy above competing phases mostly cancels these steps. A frozen 4f shell overstates the lanthanides' contraction. In our r²SCAN tests against measured cells, insulators' volumes were typically 2% too large with Pr or Nd and 1 to 2% too small with Dy to Tm, against 0.5% too large with Y, La or Lu.", "Our PAW files hold the 4f electrons of Er in the core, as those of a trivalent ion, so its 4f moments and levels are left out unless a method treats that shell by name."]}, "notes": ["Er is calculated as trivalent, with its 4f electrons held in the core, so their moment and levels are left out. Its PAW file is pslibrary's, regenerated by Quantum ESPRESSO 7.5's atomic code with an added f projector that was set by agreement with VASP.", "Holding 4f in the core leaves false steps in formation energy. Beyond La's own error against measurement, our sesquioxides in plain r²SCAN are bound too weakly by 0.4 eV for each Pr, 0.25 for Nd and 0.1 for Sm, and too strongly by up to 0.1 for Tb to Er and 0.2 for Tm. Gd's and Lu's, with 4f in the valence, are 0.15 and 0.2 too weak on that scale. The steps are smaller in alloys. The energy above competing phases mostly cancels these steps. A frozen 4f shell overstates the lanthanides' contraction. In our r²SCAN tests against measured cells, insulators' volumes were typically 2% too large with Pr or Nd and 1 to 2% too small with Dy to Tm, against 0.5% too large with Y, La or Lu."], "structure": {"cell": {"a": 4.199, "b": 10.352, "c": 3.778}, "sites": [["Er", "4c", 0, 0.1405, 0.25], ["Si", "4c", 0, 0.423, 0.25]], "relaxed_in": "r²SCAN+D3", "starting_structure": "a measured one from the Crystallography Open Database", "before_relaxation": {"space_group": "Cmcm", "cell": {"a": 4.195, "b": 10.353, "c": 3.779}, "sites": [["Er", "4c", 0, 0.142, 0.25], ["Si", "4c", 0, 0.413, 0.25]]}}, "values": {"volume_Å3_per_atom": 20.53, "density_g_per_cm3": 7.9, "formation_energy_eV_per_atom": -0.924, "band_gap_eV": 0.0, "magnetic_order_without_4f_moments": "none"}, "measured": ["Measured at an unlisted temperature: a = 4.195 Å, b = 10.353 Å and c = 3.779 Å (Thuéry et al., Journal of Magnetism and Magnetic Materials 109, 197, 1992; COD 1528129). The relaxed volume is 0.1% larger. In the measured cell, the relaxed fractional coordinates put every atom within 0.11 Å of its measured place."], "notes_on_the_results": {"notes": ["Relaxed ErSi: space group Cmcm, 4 atoms in the primitive cell, 20.53 Å³ per atom, 7.90 g/cm³", "Neighbours: Er has 7 Si (4 at 2.90, 1 at 2.92 and 2 at 3.08 Å) and 6 Er (2 at 3.47 and 4 at 3.62 Å). Si has 2 Si at 2.47 Å (100° apart) and 7 Er (4 at 2.90, 1 at 2.92 and 2 at 3.08 Å).", "Formation energy: −0.924 eV per atom, from hcp Er (space group P6_3/mmc, with weak ferromagnetic 5d moments in r²SCAN+D3) and Si (space group Fd-3m).", "Magnetism: no moments. No lower state came from starting with parallel spins. Er's 4f moment is left out, since its 4f electrons are held in the core.", "Band gap (r²SCAN+D3): none, so it is a metal. The density of states at the Fermi level, averaged over about 0.1 eV, is 0.45 per eV per atom."]}, "run_times": {"this_calculation": ["Our DFT code, r²SCAN+D3 single point, 4 runs (4 atoms): from 5 s to 29 s (both of those: 400 k-points, spin-polarised, light settings) on 4 vCPUs, summing to 55 s.", "Our DFT code, r²SCAN+D3 relaxation (4 atoms, 448 k-points, 5 steps): 10 s on 4 vCPUs (AMD EPYC).", "Our DFT code, r²SCAN+D3 relaxation (4 atoms, 2,688 k-points, 7 steps): 28 s on 16 vCPUs (Intel Xeon).", "Our DFT code, r²SCAN+D3 single point with band energies (4 atoms, 576 k-points, bands at 415 k-points): 13 s on 4 vCPUs (AMD EPYC).", "s-dftd3, D3 dispersion energies at several volumes (4 atoms): 1 s on 4 vCPUs (AMD EPYC).", "Together these used 13 vCPU-minutes."]}}